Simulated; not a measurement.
{"formula": "PtCu2Au", "space_group": "P4/mmm", "property": "orbital make-up of the electronic states", "method": {"name": "r²SCAN, with Löwdin's projections of the states", "program": "our DFT code", "known_error": "In our tests on 61 crystals, our DFT code and VASP agreed within 0.05 eV on a centre and 1 point on a share nine times in ten, but another choice of orbitals often changes a share by 10 to 60% of itself, and typically moves a centre by 0.1 eV, or by 0.3 for an early metal's d and 0.7 for a metal's p."}, "notes": ["Our DFT code projects the states on free atoms' orbitals, made orthogonal by Löwdin's method, and our own script averages over energy, so counts and shares are approximate.", "A shell's centre is the mean energy of the middle 80% of its filled states, over all its element's atoms, and its marks are the means around their 10% and 90% points. Its count includes its share of the bonds, so a formally empty shell has one too.", "Energies are from the Fermi level, and states are counted down to −12 eV. A shell may have gaps between its marks, so its centre is a mean and needn't be a level. Weight in a distant band can pull a mark far out, and the centre too.", "Densities of states are of both spins, and are converged to about 5%, except beside narrow peaks and in dips. Those at the Fermi level are averaged over about 0.1 eV, so beside a steep edge they take in its tail.", "These states are calculated without spin–orbit coupling, which would split Au 5d and Pt 5d."], "caution": "Some of these results are doubtful; see the notes after them.", "values": {"filled_shells": {"Pt 5d": {"electrons_per_atom": 9.3, "centre_eV": -2.78, "lower_mark_eV": -5.5, "upper_mark_eV": -0.8}, "Cu 3d": {"electrons_per_atom": 9.8, "centre_eV": -2.27, "lower_mark_eV": -4.2, "upper_mark_eV": -1.1}, "Au 5d": {"electrons_per_atom": 9.7, "centre_eV": -4.72, "lower_mark_eV": -6.2, "upper_mark_eV": -1.8}}, "states_at_the_fermi_level_per_eV_per_atom": 0.27, "mean_states_per_eV_per_atom_in_ranges_from_the_fermi_level": {"−1.5 to 0 eV": 1.48, "−0.3 to 0 eV": 0.4, "0 to 0.3 eV": 0.26, "0 to 1.5 eV": 0.23}, "shares_at_the_fermi_level_percent": {"Cu 3d": 25, "Pt 5d": 22, "Au 5d": 7, "the rest": 46}, "states_at_the_fermi_level_per_eV_per_atom_of_its_element": {"Pt 5d": 0.24, "Cu 3d": 0.14, "Au 5d": 0.07}}, "structure": {"cell": {"a": 3.983, "c": 3.513}, "sites": [["Pt", "1a", 0, 0, 0], ["Cu", "2e", 0, 0.5, 0.5], ["Au", "1c", 0.5, 0.5, 0]], "relaxed_in": "r²SCAN", "starting_structure": "a calculated one from the Open Quantum Materials Database"}, "ground_state": {"method": "r²SCAN", "program": "our DFT code", "energy_above_hull_meV_per_atom": 5, "magnetic_order": "none"}, "notes_on_the_results": {"notes": ["Within 1.5 eV of the Fermi level the density of states, per eV and atom and averaged over about 0.1 eV, is highest (3.02) at −1.45 eV. Within 1.5 eV of the Fermi level it is lowest (0.16) at +0.85 eV.", "The rest of the states lies in shells that aren't named, such as most elements' outer s, or in no orbital, as between the atoms. At the Fermi level it is so large that the named shells are a poor description. Most metals' empty p shells aren't projected on, so their neighbours' counts and shares take in part of that weight.", "The remaining notes are on the crystal's structure and ground state.", "The crystal lies 5 meV per atom above another structure of this formula, one from Alexandria in space group Cmmm."]}, "run_times": {"this_property": ["Our DFT code, r²SCAN single point with density of states (4 atoms, 810 k-points, 5,491-point k-mesh for the density of states): 39 s on 4 vCPUs (Intel Xeon)."]}}